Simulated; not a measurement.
{"fragment": "CH", "formula": "CH", "covered_by": "N*, 16 in the cell, or 13.8 a nm²", "face": "Al₃Sc(111)", "about": "Part of a network of reactions for the thermal atomic layer deposition of Al3Sc on itself. The slab was cut from the crystal at rev-vdW-DF2's lattice (a = 4.094 Å), and is 7.3 Å thick, with its lowest 50% of atoms held and Al and Sc outermost. In rev-vdW-DF2 it had the lowest surface energy of 9 endings of 5 low-index faces that aren't polar, each in its smallest cell, at chemical potentials midway between those of the film's equilibria with its two neighbouring solids. In rev-vdW-DF2's tests of this slab with Cl, CO and an adatom, a finer k-mesh than the energies' moved an energy of adsorption by up to 0.03 eV (2.3%), a wider cell (where the site was the same) by 0.04 eV (2.8%), and more held layers by 0.11 eV (7.6%), where the percentages are of those energies' mean size.", "method": "Plane-wave PAW DFT in our DFT code. rev-vdW-DF2 made the structures and vibrations, from starts that learned potentials proposed, and r²SCAN+rVV10, optB88-vdW and RPBE are single points on those structures. optB88-vdW is close kin to rev-vdW-DF2, so their agreement shows little. RPBE has no dispersion, so it binds large fragments too weakly, to the slab and to each other. A star marks what is adsorbed. Energies are electronic, with no zero-point energy unless they say so. PET-MAD ran with D3 dispersion. The slab is Al48Sc16, with its lowest 32 atoms held, in a cell of 1.16 nm² by 22.5 Å, with a dipole correction. Its k-mesh is 2×2 shifted for structures and 3×3 shifted for energies, which are extrapolated from a Gaussian smearing of 0.2 eV. Each energy had a search for lower electronic states. rev-vdW-DF2's also tested for a magnet, and the other methods have spin only where it found one. In a bond or a structure the slab's atoms are marked (s) and the layer's (l), and z is from the slab's highest atom under the layer alone. Atoms count as bonded within 1.22 times the sum of their covalent radii plus 0.1 Å, and hollows of different stacking aren't told apart. Wavenumbers are with the slab held still, so by the reduced mass the stretch of a bond to one of its atoms is too low, by up to about half where that atom is much the lighter. The layer is held still too, so the stretch of a heavy atom's bond to one of its light atoms can be several times too low. The layer's copies are spectators, and whatever the equation names is added to them. Every structure has that same count, which stay whole on the slab but are arranged anew, and its energy is taken against the layer alone, as its own search arranged it, which needn't be the lowest way. What is added can squeeze the spectators into the rest of a small cell, which can cost more than on a wide face at this coverage. Only a metal atom that is added, bare or in a complex, may bond to spectators, and not if one of its ligands is their like. Any other bond to one counts as another species, and so as another step. Whether such a layer would form, or last at a process's temperature, isn't tested here.", "the_layer_alone_in_rev-vdW-DF2": {"copies_by_their_bonds": {"N to 2 Al and 1 Sc": 8, "N to 3 Al and 2 Sc": 4, "N to 3 Al and 1 Sc": 4}, "copies_under_a_slab_atom": 8, "it_rebuilds_the_face": "It moves atoms of the slab by up to about 1.2 Å."}, "known_errors": ["Against 9 binding energies of H, O and small molecules on Ru, Rh and Ir, derived from measurements, the mean absolute error was 0.33 eV (29% of the mean size) in rev-vdW-DF2, 0.49 (43%) in r²SCAN+rVV10, 0.33 (29%) in optB88-vdW and 0.29 (25%) in RPBE. In rev-vdW-DF2, all of them were too strong. RPBE's error is mostly that of NH₃ and two alkanes, which it binds too weakly or not at all. In rev-vdW-DF2, 7 differences between them of over 0.2 eV (0.61 on average) were 25% off, and 100% had the right sign. So rev-vdW-DF2 missed our pass mark (0.2 eV and 25%, with differences under 50% off and 85% right in sign). Trends between faces are barely tested. No measured case had a halogen, a precursor or a large ligand, or was on Mo or a compound.", "That check is of clean faces. Among spectators only two values were checked, water's binding among O on Ru and CO's barrier to burning among O on Rh (with 0.44 of a layer, against the measured 0.5), and the mean absolute error was 0.18 eV (20% of the mean size) in rev-vdW-DF2, 0.33 (37%) in r²SCAN+rVV10, 0.18 (21%) in optB88-vdW and 0.27 (30%) in RPBE. These are too few for a pass.", "A lower arrangement may exist. A fragment that is no step's reactant has seldom had such a start.", "Of 161 random states and tops on covered faces, a search twice as long from another seed found one lower by over 0.1 eV for 29 (18%), by 1.12 eV at most, and only a higher one for 25. It found one for 1 of the 2 that had none.", "In 14 random cases with no spin in the narrower cells, VASP's r²SCAN+rVV10 gave the saddles' heights over their two ends within 0.008 eV of this program's on average (1.0% of their mean size), and 0.04 eV at worst."], "search": "The learned potential PET-MAD relaxed 64 starts, and then 32 changes to the lowest. Some were set aside, as it bonded to a spectator (26 starts); two spectators came within bonding distance (17 starts); one of the slab's atoms left its site (10 starts). Another learned potential relaxed the lowest again. DFT relaxed 4 of the proposed structures.", "reaction": "CH4(g) → CH* + 1.5 H2(g)", "its_energy_eV": {"covered": {"rev-vdW-DF2": 0.86, "r²SCAN+rVV10": 1.01, "optB88-vdW": 0.71, "RPBE": 1.27, "range": "0.56 eV, 58% of their mean size (0.30 eV without RPBE)", "signs": "agree"}, "clean": {"rev-vdW-DF2": 1.3, "r²SCAN+rVV10": 1.31, "optB88-vdW": 1.21, "RPBE": 1.73}}, "rise_from_the_clean_face_eV": {"rev-vdW-DF2": -0.44, "r²SCAN+rVV10": -0.31, "optB88-vdW": -0.5, "RPBE": -0.46, "range": "0.19 eV, 44% of their mean size (0.19 eV without RPBE)", "signs": "agree"}, "in_rev-vdW-DF2": {"bonded": "C to 3 Al and 1 Sc", "bonded_on_the_clean_face": "C to 3 Al and 1 Sc", "bonds_to_the_slab_Å": {"C1–Al(s)": [1.92, 2.07, 2.26], "C1–Sc(s)": [2.25]}, "own_bonds_Å": {"C1–H2": 1.1}, "bader_charge_e": -2.05, "bader_charges_e": {"C1": -2.07, "H2": 0.02}, "work_function_eV": {"the_layer_alone": 4.39, "with_it": 4.24}, "wavenumbers_cm-1": "437 458 579 643 814 2976", "to_the_nearest_spectators_Å": ["C1–N(l) 2.95", "C1–N(l) 2.96", "C1–N(l) 3.05"], "structure_Å": "C1 0.00 0.00 0.46; H2 0.05 0.09 1.56; Sc(s) 0.59 1.32 -1.25; Al(s) -1.71 1.12 0.11; Al(s) -0.47 -1.52 -0.61; Al(s) 1.97 -0.95 -0.11; N(l) -0.53 -0.71 -2.35; N(l) 0.64 2.86 0.07; N(l) 1.09 -2.57 -0.76"}, "doubts": ["Some of these results are doubtful; see the notes after them."], "notes_on_the_results": {"doubts": ["CH*, with the layer, moves an atom of the slab by about 1.47 Å, so it doesn't simply lie on the face as that was cut.", "In rev-vdW-DF2 1 of 4 starts of CH* didn't stay as they were. The lowest of those moved an atom of the surface by 1.8 Å, 0.05 eV above the given state.", "The layer itself may not last. In rev-vdW-DF2 a structure of it in which one of the slab's atoms left its site lay 0.34 eV lower, and was set aside."]}, "run_times": ["a search for a fragment's layers with the learned potential PET-MAD (84 atoms): 2,096 s on 16 vCPUs (AMD EPYC).", "anneals by molecular dynamics, and relaxations with a learned potential, and not DFT (80 atoms): 84 s on one shared H100.", "relaxations with a learned potential, and not DFT, 2 runs (80 to 82 atoms): 1 s each on one shared H100.", "rev-vdW-DF2 relaxation of a slab in our DFT code, 8 runs (80 to 82 atoms): 42 to 215 s each on 16 vCPUs (AMD EPYC, Intel Xeon).", "rev-vdW-DF2 single point on a slab in our DFT code, with a search for lower electronic states, 3 runs (80 to 82 atoms): 21 to 214 s each on 16 vCPUs (AMD EPYC, Intel Xeon).", "a search for a fragment's poses with the learned potential PET-MAD (66 atoms): 103 s on 16 vCPUs (AMD EPYC).", "a search for a fragment's poses among spectators with the learned potential PET-MAD (82 atoms): 249 s on 16 vCPUs (Intel Xeon).", "r²SCAN+rVV10 single point on a slab in our DFT code, with a search for lower electronic states, 2 runs (80 to 82 atoms): 83 to 118 s each on 16 vCPUs (AMD EPYC).", "optB88-vdW single point on a slab in our DFT code, with a search for lower electronic states, 2 runs (80 to 82 atoms): 38 to 59 s each on 16 vCPUs (AMD EPYC, Intel Xeon).", "RPBE single point on a slab in our DFT code, with a search for lower electronic states, 2 runs (80 to 82 atoms): 19 to 36 s each on 16 vCPUs (AMD EPYC).", "rev-vdW-DF2 force constants of an adsorbate by finite differences in our DFT code (82 atoms): 111 s on 16 vCPUs (AMD EPYC)."]}